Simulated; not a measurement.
{"formula": "CrSnS3", "space_group": "R-3", "property": "magnetic ordering temperature, exchange couplings and magnons", "method": {"name": "r²SCAN+rVV10 fit to collinear orders' energies, with a classical Monte Carlo", "program": "The DFT code and UppASD 6.0.2", "known_error": "On insulators in our tests, it came within a quarter of the measured ordering temperature for 8 of 17, and was mostly too high."}, "notes": ["These values belong to the calculated collinear order, which may well not be the real one, and another order would have others.", "The couplings are from the energies of collinear orders, with the relaxed crystal held. 16 runs were made, in cells of up to 80 atoms. The k-meshes have 12 to 25 points.", "The model leaves out anisotropy, which can hold a collinear order against a small gain.", "The Curie–Weiss temperature is much rougher than an ordering temperature, and can have the wrong sign where couplings compete.", "A coupling's neighbours are the number of such pairs that an atom of its first site has, on average.", "With the same couplings, quantum spins S would have mean-field and Curie–Weiss temperatures (S + 1)/S times as large as these classical ones.", "For Cr, Mn, Fe and Ni, r²SCAN's couplings are about 1.2 to 2.2 times too strong (judging by Alaei et al., arXiv:2504.15764). Classical spins order too low, which partly hides that in the temperature.", "An element's sites are numbered as they come in the structure.", "The values leave out spin–orbit coupling.", "The remaining notes are on the crystal's structure and ground state.", "Without a U, the gap in r²SCAN+rVV10 of a compound with moments on an open d shell can be several times too narrow.", "r²SCAN+rVV10 can choose the wrong magnetic order, or give one to a crystal that really has none."], "caution": "Some of these results are doubtful; see the notes after them.", "values": {"neel_temperature_K": null, "mean_field_temperature_K": null, "curie_weiss_temperature_K": 62, "model_keeps_the_order": false, "magnon_bandwidth_meV": null, "mean_spins_with_what_they_induce_μB": {"Cr1": 3.0, "Cr2": 3.0}, "chief_couplings": [{"pair": "Cr1–Cr2", "distance_Å": 3.57, "neighbours": 3, "J_meV": 15.7}, {"pair": "Cr1–Cr2", "distance_Å": 7.14, "neighbours": 3, "J_meV": -2.7}, {"pair": "Cr1–Cr1", "distance_Å": 6.19, "neighbours": 6, "J_meV": -4.0}, {"pair": "Cr2–Cr2", "distance_Å": 6.19, "neighbours": 6, "J_meV": -3.6}]}, "structure": {"cell": {"a": 6.187, "c": 37.921}, "sites": [["Cr", "6c", 0, 0, 0.0899], ["Cr", "6c", 0, 0, 0.424], ["Sn", "6c", 0, 0, 0.2319], ["Sn", "6c", 0, 0, 0.3219], ["S", "18f", 0, 0.3405, 0.7215], ["S", "18f", 0.0016, 0.6339, 0.7933]], "relaxed_in": "r²SCAN+rVV10", "starting_structure": "a guess, made by putting other elements into a structure that a learned potential had relaxed, and scaling its cell"}, "ground_state": {"method": "r²SCAN+rVV10", "program": "dft", "energy_above_hull_meV_per_atom": 65, "magnetic_order": "antiferromagnetic", "kind_of_order_is_decided_in_this_method": false}, "notes_on_the_results": {"notes": ["They are fitted to E = −Σ J e·e over pairs of unit vectors, so a positive J favours parallel spins. There are 8 couplings, out to 7.1 Å, which take in those of longer bonds. Of the couplings, 4 are too small to tell from none, and taken as none. The fit misses the energies by 0.41 meV per spin, where those energies span 47 meV per spin. One of the orders lies 7.5 meV per spin below the calculated order.", "All of one atom's couplings add up to: Cr1 +14.7, Cr2 +17.5 meV.", "Cooled in UppASD, the model ends in a spiral or canted state, 7.6 meV per spin below this order. That gain is 48.7% of the cooled state's energy. In that state the Cr1–Cr2 pairs at 3.57 Å that are parallel in this order have a mean cosine of +0.34, and the Cr1–Cr2 pairs at 7.14 Å that are parallel in this order have a mean cosine of −1.00.", "In a classical Monte Carlo (UppASD) the cooled state orders at 24 K, against 121 K in mean field. Since that state isn't the collinear order that was calculated, neither of its temperatures is given as a value. In one direction its order has next to no stiffness, since its layers or chains are hardly coupled or since couplings cancel, and a lone layer or chain of such spins never quite orders. So the Monte Carlo's figure is only an estimate: the temperature at which the order spreads across the finite sample that was simulated, or across one of its layers. Whether and where the real crystal orders would depend on its anisotropy and on quantum fluctuations, which are left out.", "The remaining notes are on the crystal's structure and ground state.", "The crystal's relaxation began in space group R-3 with 10 atoms in the primitive cell, and didn't keep that symmetry.", "The magnetic order is undecided, since the lowest states are too close to rank with confidence.", "The pattern of the opposed spins is in doubt, since the order that was lowest in rougher runs seems to lack a change of structure by which the ground state gained."]}, "run_times": {"this_property": ["r²SCAN+rVV10 single point, 16 runs (spin-polarised): from 10 s (40 atoms, 25 k-points) to 68 s (80 atoms, 12 k-points) on 16 vCPUs (AMD EPYC), summing to 7.9 min.", "UppASD, classical Heisenberg Monte Carlo temperature scan with the model's ground state (8 spins and 48 couplings per cell, supercells of some thousands of spins): 50 s on 16 vCPUs (AMD EPYC).", "Together these used 2.3 vCPU-hours."]}}